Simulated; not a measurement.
{"formula": "BaMg4Cu", "space_group": "Pmma", "property": "relaxed structure and formation energy", "method": {"name": "r²SCAN", "program": "dft", "known_error": "On alloys and other crystals with few anions or none in our tests, it missed measured formation enthalpies by 0.05 eV per atom and volumes by 1.5% on average. Its competing phases and elements may have used any of our builds. Put on one zero, their energies agreed within 0.13 meV per atom in nine of ten, but about one magnetic run in fifty ended in another state."}, "notes": ["A learned potential took the relaxation's first steps, and DFT finished it. No distortion of lower symmetry was looked for, except any that an order of spins or orbitals brings, so the crystal may be unstable against one.", "The hull is built from a list of measured and predicted phases of these elements, in the same method. Most of those were relaxed by a learned potential and then loosely by DFT, which in a few left the potential's cell as it was.", "In our tests the cohesive energies of 22 transition metals missed by 0.4 eV per atom on average, and a compound carries its elements' errors in proportion.", "The states at the Fermi level are averaged over about 0.1 eV.", "A label such as Mg1 counts that element's sites, in the structure's order.", "The formation energy is relative to bcc Ba, hcp Mg and fcc Cu.", "Our list of phases has no other structure of this formula, so none was compared."], "values": {"formation_energy_eV_per_atom": -0.062, "energy_above_hull_meV_per_atom": 34, "cohesive_energy_eV_per_atom": 2.19, "band_gap_eV": 0.0, "states_at_fermi_level_per_eV_per_atom": 0.65, "unenhanced_sommerfeld_coefficient_mJ_per_K2_per_mol_of_atoms": 1.53, "density_g_per_cm3": 3.13, "volume_Å3_per_atom": 26.38, "magnetic_order": "none", "dimensions_of_bonding": 3, "is_polar": false, "nearest_neighbours_Å": {"Mg–Cu": 2.65, "Ba–Cu": 3.4}, "neighbours": {"Ba": "1 Cu at 3.40 Å, 12 Mg at 3.71 to 4.06 Å and 2 Ba at 4.31 Å", "Mg1": "2 Cu at 2.65 Å (180° apart), 8 Mg (4 at 3.13 and 4 at 3.16 Å) and 2 Ba at 4.06 Å", "Mg2": "2 Cu at 2.81 Å, 8 Mg (2 at 3.05, 4 at 3.13 and 2 at 3.41 Å) and 2 Ba at 3.71 Å [distorted cuboctahedron]", "Mg3": "2 Cu at 2.80 Å, 5 Mg at 3.05 to 3.41 Å and 4 Ba (2 at 3.74 and 2 at 3.77 Å)", "Cu": "8 Mg (2 at 2.65, 4 at 2.80 and 2 at 2.81 Å) and 1 Ba at 3.40 Å"}, "lowest_mixture_of_other_formulas": [{"formula": "BaMg2", "space_group": "P6_3/mmc", "share_of_atoms": 0.5, "formation_energy_eV_per_atom": -0.097, "structure_is_from": "the Materials Project"}, {"formula": "Mg2Cu", "space_group": "Fddd", "share_of_atoms": 0.5, "formation_energy_eV_per_atom": -0.095, "structure_is_from": "the Materials Project"}], "energy_above_that_mixture_meV_per_atom": 34}, "structure": {"cell": {"a": 8.936, "b": 4.31, "c": 8.22}, "sites": [["Ba", "2e", 0.25, 0, 0.4125], ["Mg", "2a", 0, 0, 0], ["Mg", "2f", 0.25, 0.5, 0.0453], ["Mg", "4j", 0.0706, 0.5, 0.7299], ["Cu", "2e", 0.25, 0, 0.8262]], "relaxed_in": "r²SCAN", "before_relaxation": {"source": "a calculated one from the Alexandria database", "space_group": "Pmma", "cell": {"a": 8.917, "b": 4.456, "c": 7.983}, "sites": [["Ba", "2e", 0.25, 0, 0.4101], ["Mg", "2a", 0, 0, 0], ["Mg", "2f", 0.25, 0.5, 0.0453], ["Mg", "4j", 0.0669, 0.5, 0.7254], ["Cu", "2e", 0.25, 0, 0.8224]]}}, "notes_on_the_results": {"notes": ["The relaxed crystal is itself among the listed phases, one from Alexandria.", "No moments survive from a start with parallel spins."]}, "run_times": {"relaxation_and_ground_state": ["The learned potential PET-MAD, first guess at the structure, which DFT may not use (12 atoms): 13 s on 4 vCPUs (AMD EPYC).", "r²SCAN single point, 3 runs (12 atoms): from 12 s (108 k-points, light settings) to 39 s (32 k-points, spin-polarised) on 4 vCPUs (AMD EPYC), summing to 76 s.", "r²SCAN single point (12 atoms, 300 k-points): 9 s on 16 vCPUs (AMD EPYC).", "r²SCAN relaxation, 2 runs (12 atoms, 6 steps): 12 s (126 k-points) and 23 s (300 k-points) on 16 vCPUs (AMD EPYC).", "r²SCAN single point with band energies (12 atoms, 160 k-points, bands at 156 k-points): 12 s on 16 vCPUs (AMD EPYC).", "Together these used 21 vCPU-minutes."]}}